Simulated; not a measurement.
{"formula": "Ag3MnO4", "space_group": "C2/c", "property": "orbital make-up of the electronic states", "method": {"name": "r²SCAN+U (U = 1.7 eV on Mn), with Löwdin's projections of the states", "program": "our DFT code", "known_error": "In our tests on eleven compounds of Cr to Ni, VASP's U, which acts on other orbitals than our DFT code's, gave the d states 1 to 9 points more of the valence edge, in one made the lowest empty state another band's, and moved the d states' centre up by up to 0.4 eV and the anion's p down by up to 0.6 in the five where those were compared, while another choice of orbitals often changes a share by 10 to 60% of itself."}, "notes": ["Our DFT code projects the states on free atoms' orbitals, made orthogonal by Löwdin's method, and our own script averages over energy, so counts and shares are approximate.", "A shell's centre is the mean energy of the middle 80% of its filled states, over all its element's atoms, and its marks are the means around their 10% and 90% points. Its count includes its share of the bonds, so a formally empty shell has one too.", "What a shell has below the lowest energy that is counted, as in the 2s bands of N, O and F, is left out, so its count can be short.", "Energies are from the valence-band top, and states are counted down to −12 eV. A shell may have gaps between its marks, so its centre is a mean and needn't be a level. Weight in a distant band can pull a mark far out, and the centre too.", "The U lowers the filled states of the shell that it acts on and raises the empty ones, so these figures depend on its size.", "The shares of the highest filled and the lowest empty state are means over any states that are degenerate with them. Those within 0.3 eV can differ, since a flatter band nearby can outweigh that state.", "The rest of the states lies in shells that aren't named, such as most elements' outer s, or in no orbital, as between the atoms. Most metals' empty p shells aren't projected on, so their neighbours' counts and shares take in part of that weight.", "The remaining notes are on the crystal's structure and ground state.", "In our tests on oxides, the gap in r²SCAN with a U missed measured ones by 0.5 eV on average, and was about as often too wide as too narrow.", "r²SCAN+U can choose the wrong magnetic order, or give one to a crystal that really has none."], "caution": "The crystal's structure or ground state is in some doubt; see the notes after the results.", "structure": {"cell": {"a": 10.216, "b": 4.908, "c": 10.24, "beta": 117.31}, "sites": [["Ag", "4a", 0, 0, 0], ["Ag", "8f", 0.2339, 0.451, 0.0924], ["Mn", "4e", 0, 0.5231, 0.25], ["O", "8f", 0.0889, 0.3128, 0.399], ["O", "8f", 0.1236, 0.2866, 0.72]], "relaxed_in": "r²SCAN+U (U = 1.7 eV on Mn)", "starting_structure": "a guess, made by putting other elements into another crystal's structure, and relaxing or resizing it with learned potentials"}, "values": {"filled_shells": {"Ag 4d": {"electrons_per_atom": 9.8, "centre_eV": -3.21, "lower_mark_eV": -5.1, "upper_mark_eV": -1.7}, "Mn 3d": {"electrons_per_atom": 4.8, "centre_eV": -5.11, "lower_mark_eV": -6.9, "upper_mark_eV": -1.6}, "O 2p": {"electrons_per_atom": 4.9, "centre_eV": -4.47, "lower_mark_eV": -6.4, "upper_mark_eV": -1.4}}, "shares_within_0.3_eV_of_the_valence_band_top_percent": {"O 2p": 46, "Ag 4d": 35, "Mn 3d": 13, "the rest": 6}, "shares_within_0.3_eV_of_the_conduction_band_bottom_percent": {"Mn 3d": 41, "O 2p": 23, "Ag 4d": 7, "the rest": 30}, "shares_of_the_highest_filled_state_percent": {"O 2p": 49, "Ag 4d": 32, "Mn 3d": 13, "the rest": 6}, "shares_of_the_lowest_empty_state_percent": {"Mn 3d": 41, "O 2p": 16, "Ag 4d": 6, "the rest": 37}, "other_spins_edge_below_the_valence_band_top_eV": 0.32, "other_spins_edge_above_the_conduction_band_bottom_eV": 0.48, "top_and_bottom_have_opposite_spins": false}, "ground_state": {"method": "r²SCAN+U", "program": "our DFT code", "energy_above_hull_meV_per_atom": 128, "magnetic_order": "ferromagnetic", "kind_of_order_is_decided_in_this_method": false}, "notes_on_the_results": {"notes": ["The remaining notes are on the crystal's structure and ground state.", "The magnetic order is undecided, since the lowest states are too close to rank with confidence.", "The gap depends on the order: in r²SCAN+U and on the same k-points, another state, with opposed spins and no net moment, has a gap that is 0.36 eV wider.", "The electrons with a U may settle in several states, and this is the lowest that a search found in this cell."]}, "run_times": {"this_property": ["Our DFT code, r²SCAN+U single point with density of states (16 atoms, 7×7×7 k-mesh, 13×13×13 k-mesh for the density of states, spin-polarised): 3.6 min on 16 vCPUs (AMD EPYC)."]}}